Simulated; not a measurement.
{"formula": "CaPd3Rh4O12", "space_group": "Im-3", "property": "relaxed structure and formation energy", "method": {"name": "r²SCAN", "program": "dft", "known_error": "On oxides and halides in our tests, it missed measured formation enthalpies by 0.07 eV per atom and volumes by 1% on average. Its competing phases and elements may have used any of our builds. Put on one zero, their energies agreed within 0.13 meV per atom in nine of ten, but about one magnetic run in fifty ended in another state."}, "notes": ["A learned potential took the relaxation's first steps, and DFT finished it. No distortion of lower symmetry was looked for, except any that an order of spins or orbitals brings, so the crystal may be unstable against one.", "The hull is built from a list of measured and predicted phases of these elements, in the same method. Most of those were relaxed by a learned potential and then loosely by DFT, which in a few left the potential's cell as it was.", "In our tests the cohesive energies of 22 transition metals missed by 0.4 eV per atom on average, and a compound carries its elements' errors in proportion.", "The states at the Fermi level are averaged over about 0.1 eV.", "The formation energy is relative to fcc Ca, fcc Pd (ferromagnetic in r²SCAN, unlike the real metal; the moments lower that metal by about 10 meV per Pd atom), fcc Rh and O₂ molecules.", "Our list of phases has no other structure of this formula, so none was compared.", "Without a U, r²SCAN can turn an insulating oxide or halide with moments into a metal.", "r²SCAN can give a metal moments that are too large, or that the real one lacks, and can choose the wrong order."], "values": {"formation_energy_eV_per_atom": -1.04, "energy_above_hull_meV_per_atom": 73, "cohesive_energy_eV_per_atom": 4.55, "band_gap_eV": 0.0, "states_at_fermi_level_per_eV_per_atom": 0.56, "unenhanced_sommerfeld_coefficient_mJ_per_K2_per_mol_of_atoms": 1.31, "density_g_per_cm3": 7.52, "volume_Å3_per_atom": 10.63, "magnetic_order": "ferromagnetic", "kind_of_order_is_decided_in_this_method": true, "net_moment_μB_per_formula_unit": 2.1, "dimensions_of_bonding": 3, "is_polar": false, "nearest_neighbours_Å": {"Pd–O": 1.99, "Rh–O": 2.0, "Ca–O": 2.62}, "neighbours": {"Ca": "12 O at 2.62 Å [CaO₁₂ icosahedron]", "Pd": "8 O (4 at 1.99 and 4 at 2.86 Å) [PdO₄ square, angles 83 to 97°; 4 more O at 3.34 Å]", "Rh": "6 O at 2.00 Å [RhO₆ octahedron]", "O": "2 Pd at 1.99 and 2.86 Å, 2 Rh at 2.00 Å and 1 Ca at 2.62 Å"}, "shortest_distances_of_other_pairs_Å": {"Ca–Rh": 3.26, "Pd–Rh": 3.26, "Ca–Pd": 3.76, "Pd–Pd": 3.76, "Rh–Rh": 3.76}, "lowest_mixture_of_other_formulas": [{"formula": "RhO2", "space_group": "P4_2/mnm", "share_of_atoms": 0.6, "formation_energy_eV_per_atom": -0.956, "structure_is_from": "the Materials Project"}, {"formula": "CaPd3O4", "space_group": "Pm-3n", "share_of_atoms": 0.4, "formation_energy_eV_per_atom": -1.348, "structure_is_from": "the Materials Project"}], "energy_above_that_mixture_meV_per_atom": 73}, "structure": {"cell": {"a": 7.52}, "sites": [["Ca", "2a", 0, 0, 0], ["Pd", "6b", 0, 0.5, 0.5], ["Rh", "8c", 0.25, 0.25, 0.25], ["O", "24g", 0, 0.1751, 0.302]], "relaxed_in": "r²SCAN", "before_relaxation": {"source": "a calculated one from the Alexandria database", "space_group": "Im-3", "cell": {"a": 7.63}, "sites": [["Ca", "2a", 0, 0, 0], ["Pd", "6b", 0, 0.5, 0.5], ["Rh", "8c", 0.25, 0.25, 0.25], ["O", "24g", 0, 0.1737, 0.3018]]}}, "notes_on_the_results": {"notes": ["Through its 12 O, Ca shares faces with 8 Rh, edges with 6 Pd, and corners with 12 Pd. Through its 8 O, Pd shares edges with 2 Ca, 4 Pd and 8 Rh, and corners with 4 Ca. Through its 6 O, Rh shares faces with 2 Ca, edges with 6 Pd, and corners with 6 Rh (Rh–O–Rh 140°)."]}, "run_times": {"relaxation_and_ground_state": ["The learned potential PET-MAD, first guess at the structure, which DFT may not use (20 atoms): 11 s on 4 vCPUs (Intel Xeon).", "r²SCAN single point, 5 runs (20 atoms): from 8 s (5×5×5 k-mesh, light settings) to 17 s (6×6×6 k-mesh, spin-polarised, light settings) on 4 vCPUs (Intel Xeon), summing to 63 s.", "r²SCAN single point, 16 runs (spin-polarised): from 4 s (20 atoms, 5×5×5 k-mesh, light settings) to 3.0 min (40 atoms, 256 k-points) on 16 vCPUs, summing to 7.2 min.", "r²SCAN relaxation, 2 runs (spin-polarised, 4 steps): 11 s (20 atoms, 6×6×6 k-mesh) and 5.0 min (40 atoms, 256 k-points) on 16 vCPUs (Intel Xeon).", "r²SCAN single point with band energies (20 atoms, 8×8×8 k-mesh, bands at 64 k-points, spin-polarised): 10 s on 16 vCPUs (AMD EPYC).", "Together these used 3.4 vCPU-hours."]}}